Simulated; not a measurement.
{"formula": "Ti3IrTe6", "space_group": "R-3", "property": "electric field gradients and quadrupole couplings", "method": {"name": "r²SCAN", "program": "dft", "known_error": "These runs use the DFT code's usual PAW data, as the ground state did."}, "notes": ["The gradients are for atoms at rest. Vzz is the tensor's principal value of largest size. A coupling is the size of eQVzz/h, for the isotope's tabulated quadrupole moment Q (Stone, IAEA, INDC(NDS)-0833, 2021). A site's number counts its element's sites in the structure's order.", "Spin–orbit coupling is left out, which can move the gradients at and beside Ir and Te. In our tests it moved some heavy elements' by next to nothing, and Bi's in Bi₂Se₃ by over half.", "The gradients are those of the magnetic state, whose order, uneven filling of the orbitals or slight distortion can give a site a gradient or an asymmetry that the structure's symmetry forbids. Where it makes a site's atoms differ, the largest is given. An NQR line leaves out the hyperfine field of that order, which would split it."], "caution": "Some of these results are doubtful; see the notes after them.", "values": {"sites": {"Ir": {"Vzz_1e21_V_per_m2": -3.36, "asymmetry": 0.0, "Vzz_axis": "along c", "isotope": "191Ir", "quadrupole_coupling_size_MHz": 66.4, "highest_NQR_line_MHz": 33.2}, "Ti1": {"Vzz_1e21_V_per_m2": -0.8, "asymmetry": 0.0, "isotope": "49Ti", "quadrupole_coupling_size_MHz": 4.77, "highest_NQR_line_MHz": 1.02}, "Ti2": {"Vzz_1e21_V_per_m2": -2.23, "asymmetry": 0.0, "isotope": "49Ti", "quadrupole_coupling_size_MHz": 13.3, "highest_NQR_line_MHz": 2.86}, "Te": {"Vzz_1e21_V_per_m2": 22.1, "asymmetry": 0.07}}}, "structure": {"cell": {"a": 6.669, "c": 19.055}, "sites": [["Ir", "3a", 0, 0, 0], ["Ti", "3b", 0, 0, 0.5], ["Ti", "6c", 0, 0, 0.1651], ["Te", "18f", -0.0001, 0.3386, 0.0787]], "relaxed_in": "r²SCAN", "starting_structure": "a guess, made by putting other elements into a known structure and scaling its cell"}, "ground_state": {"method": "r²SCAN", "program": "dft", "energy_above_hull_meV_per_atom": 118, "magnetic_order": "antiferromagnetic"}, "notes_on_the_results": {"notes": ["By Löwdin's projections in the DFT code, Ir's d orbitals hold 8.19 electrons, and dxy + dx²−y² − (dxz + dyz)/2 − dz² is +0.04, with z along the axis of Vzz. These counts move charge from anions to cations, so they compare only between sites with like neighbours, and to about 0.03 electron. A positive imbalance makes Vzz more positive, but uneven p orbitals, which aren't counted, often outweigh it.", "The gradient at Ir is less sure than the known error says.", "At Ti1, Ti2 and Te, a coarser mesh of k-points may change the gradient by up to a quarter, or by 0.04 × 10²¹ V/m² where it is small.", "The remaining notes are on the crystal's structure and ground state.", "DFT often gives a metal weak moments that the real one lacks, so this one's may not be real."]}, "run_times": {"this_property": ["r²SCAN single point with electric field gradients (20 atoms, 400 k-points, spin-polarised): 2.0 min on 16 vCPUs (Intel Xeon).", "r²SCAN single point with electric field gradients on a coarser k-mesh as a check (20 atoms, 242 k-points, spin-polarised): 96 s on 16 vCPUs (Intel Xeon).", "r²SCAN single point (20 atoms, 256 k-points, spin-polarised): 76 s on 16 vCPUs (AMD EPYC).", "Together these used 78 vCPU-minutes."]}}